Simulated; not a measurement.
{"formula": "K2ReH9", "space_group": "P-62m", "property": "relaxed structure and ground state", "method": {"name": "BLYP", "program": "dft", "in_general": "The crystal is relaxed with density functional theory in a plane-wave PAW code, using BLYP, a GGA functional, with spin. DFT starts from a learned potential's guess (PET-MAD or PET-OMat) where that lies near the starting structure, and from the starting structure too where the guess goes far. A few collinear magnetic orders are tried wherever a moment survives, and the relaxation keeps the starting symmetry unless such an order lowers it. All this is at 0 K, for perfectly ordered crystals, without zero-point energy, spin–orbit coupling, a Hubbard U or long-range dispersion forces."}, "values": {"volume_Å3_per_atom": 13.12, "density_g_per_cm3": 2.89, "formation_energy_eV_per_atom": -0.271, "band_gap_eV": 5.19, "least_direct_gap_eV": 5.33, "magnetic_order": "none"}, "structure": {"cell": {"a": 9.757, "c": 5.728}, "sites": [["K", "3f", 0.4084, 0, 0], ["K", "3g", 0.7385, 0, 0.5], ["Re", "1a", 0, 0, 0], ["Re", "2d", "1/3", "2/3", 0.5], ["H", "3f", 0.827, 0, 0], ["H", "6i", 0.1251, 0, 0.2106], ["H", "6k", 0.1496, 0.5073, 0.5], ["H", "12l", 0.2197, 0.6842, 0.2852]], "relaxed_in": "BLYP", "starting_structure": "a measured one from the Crystallography Open Database", "before_relaxation": {"space_group": "P-62m", "cell": {"a": 9.599, "c": 5.549}, "sites": [["K", "3f", 0.4124, 0, 0], ["K", "3g", 0.7373, 0, 0.5], ["Re", "1a", 0, 0, 0], ["Re", "2d", "1/3", "2/3", 0.5], ["H", "3f", 0.825, 0, 0], ["H", "6i", 0.1288, 0, 0.2077], ["H", "6k", 0.1442, 0.5127, 0.5], ["H", "12l", 0.2238, 0.6916, 0.2805]]}}, "measured": ["Measured at an unlisted temperature: a = 9.599 Å and c = 5.549 Å (Bronger et al., Zeitschrift für anorganische und allgemeine Chemie 625, 1143, 1999; COD 1520899). The relaxed volume is 6.7% larger. In the measured cell, the relaxed fractional coordinates put every atom within 0.09 Å of its measured place."], "notes_on_the_results": {"notes": ["Relaxed K₂ReH₉: space group P-62m, 36 atoms in the primitive cell, 13.12 Å³ per atom, 2.89 g/cm³", "Neighbours: K1 has 14 H (4 at 2.96, 2 at 3.02 and 8 at 3.14 Å). K2 has 12 H at 2.74 to 3.09 Å. Re1 and Re2 have 9 H at 1.69 to 1.72 Å [ReH₉ tricapped trigonal prism]. H1 has 1 Re at 1.69 Å and 2 K at 2.99 Å. H2 and H4 have 1 Re at 1.72 Å and 3 K at 2.74 to 3.14 Å. H3 has 1 Re at 1.69 Å and 3 K (1 at 3.09 and 2 at 3.14 Å). The shortest K–Re distance is 3.65 Å.", "Formation energy: −0.271 eV per atom, from bcc K (space group Im-3m), hcp Re (space group P6_3/mmc) and H₂ molecules.", "Magnetism: no moments survive from a start with parallel spins.", "Band gap (BLYP): 5.19 eV, indirect, from A to Γ. The least direct gap is 5.33 eV, at H."]}, "run_times": {"this_calculation": ["The learned potential PET-MAD, first guess at the structure, which DFT may not use (36 atoms): 11 s on 4 vCPUs (AMD EPYC).", "BLYP single point, 2 runs (36 atoms): 27 s (112 k-points) and 42 s (36 k-points, spin-polarised) on 4 vCPUs (AMD EPYC).", "BLYP relaxation (36 atoms, 36 k-points, 8 steps): 54 s on 4 vCPUs (AMD EPYC).", "BLYP single point with band energies, 2 runs (36 atoms, 36 k-points): 12 s (bands at 28 k-points) and 14 s (bands at 45 k-points) on 16 vCPUs (AMD EPYC).", "Together these used 16 vCPU-minutes."]}}